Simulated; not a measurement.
{"formula": "Ta4AlC2", "space_group": "Cmcm", "property": "plasma frequency and Fermi velocity", "method": {"name": "r²SCAN", "program": "The DFT code and BoltzTraP2 26.3.1", "known_error": "In our tests on 28 metals, its plasma frequencies missed the measured ones by 13% in the median and were mostly too high, most of all in the magnets Fe and FeSn, at 1.7 and 2.6 times the measured."}, "notes": ["BoltzTraP2 interpolated the bands from 207 irreducible k-points. The sums over the Fermi surface are at 300 K, without spin–orbit coupling. The plasma frequency is Drude's, unscreened. All electrons are taken to have one mean free path λ, which isn't calculated. Correlations that make electrons heavier are left out."], "structure": {"cell": {"a": 3.259, "b": 10.555, "c": 11.223}, "sites": [["Ta", "4a", 0, 0, 0], ["Ta", "4c", 0, 0.4132, 0.25], ["Ta", "8f", 0, 0.2643, 0.608], ["Al", "4c", 0, 0.1055, 0.25], ["C", "8f", 0, 0.3636, 0.0608]], "relaxed_in": "r²SCAN", "starting_structure": "a calculated one from the Alexandria database"}, "values": {"plasma_frequency_eV": 3.37, "rms_fermi_velocity_1e5_m_per_s": 4.21, "resistivity_times_mean_free_path_1e-16_ohm_m2": 20.2, "lowest_plasma_frequency_eV": 2.52, "highest_plasma_frequency_eV": 4.34, "resistivity_times_mean_free_path_along_best_axis_1e-16_ohm_m2": 12.2, "resistivity_times_mean_free_path_along_worst_axis_1e-16_ohm_m2": 35.5}, "ground_state": {"method": "r²SCAN", "program": "dft", "energy_above_hull_meV_per_atom": 113, "magnetic_order": "none"}, "notes_on_the_results": {"notes": ["The plasma frequency is 4.34 eV along a, 2.99 along c and 2.52 along b, with a root mean square of 3.37. On their own k-mesh, these sums have 0.34 states per eV and atom at the Fermi level.", "The resistivity times λ is 12.2 × 10⁻¹⁶ Ω m² along a, 26.2 along c and 35.5 along b, with a harmonic mean of 20.2."]}, "run_times": {"this_property": ["r²SCAN single point with band energies, 3 runs (14 atoms, 240 k-points): from 10 s (bands at 96 k-points) to 16 s (bands at 207 k-points) on 16 vCPUs (AMD EPYC), summing to 41 s.", "BoltzTraP2, band interpolation and Boltzmann transport, 2 runs (14 atoms, 7 bands): 4 s (96 irreducible k-points) and 5 s (207 irreducible k-points) on 4 vCPUs (AMD EPYC).", "Together these used 12 vCPU-minutes."]}}